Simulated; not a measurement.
{"title": "Ta dissolved in HfC", "series": ["Guests in HfC, between the sites", "Guests in HfC, on the Hf site", "Ta in conducting carbides, between the sites", "Ta in conducting carbides, on a metal's site"], "method": "Plane-wave PAW DFT in our DFT code, in a neutral periodic cell of the ideal crystal, of fixed size, at 0 K, with no zero-point energy or spin–orbit coupling. The learned potentials PET-MAD-S 1.6 and PET-OMat-S 1.0 proposed starting structures, and give none of the values. r²SCAN relaxed them with quicker settings: a 2×2×2 k-mesh, a smearing of 0.2 eV, coarser grids, larger cores for a host's late metals, and plane waves that fade out around 390 eV. r²SCAN's energies are single points at those structures, on a 5×5×5 mesh (interpolated from a coarser one) with that cutoff at 390 eV and a search for lower electronic and magnetic states, and are extrapolated from a smearing of 0.1 eV to none. PBEsol, RPBE and optB86b-vdW gave single points on the coarse mesh, with spin only where r²SCAN has moments and with those structures stretched to each one's own lattice, and take r²SCAN's correction for the mesh. Tantalum has 13 valence electrons.", "definitions": "A solution energy is that of putting one guest atom in the crystal, and is positive where that costs energy. The guest comes from body-centred cubic Ta. A removed host atom goes to a reservoir at either of two limits. Each is where the host meets that pure element (hexagonal close-packed Hf; diamond) or, if that comes first, where the other element's vacancies cost nothing. Each method has its own limits, which are named as in r²SCAN. These are outer bounds, which ignore antisites, the host's other compounds and any that the guest would form. A relaxation volume is by how much the defect would swell a free crystal, from the cell's pressure. The strain energy is roughly what that swelling would take off the solution energy, and hasn't been taken off. A route's highest saddle includes the making of any vacancy, and so is its activation energy in equilibrium, along its easiest direction. Routes and sites that aren't listed aren't compared, and may be lower.", "known_errors": "These solution energies haven't been checked against measurements. Interstitials' barriers in compounds haven't been checked against measurements. In compounds, activation energies were on average 51% off the measured ones, and 9 of 10 were too high. That misses our mark for the values. In tests, a final mesh 1.6 times as dense moved 9 solution energies by 0.03 eV on average (0.9% of their size, and 0.06 eV at most). Cells of twice the size moved 15 solution energies by 0.05 eV on average (1.4% of their size, and 0.19 eV at most). VASP in our DFT code's place moved 9 solution energies by 0.01 eV on average (0.3% of their size, and 0.03 eV at most).", "doubts": ["Some of these results are doubtful; see the notes after them."], "host": {"name": "HfC", "structure": "rock salt", "space_group": "Fm-3m (225)", "r²SCAN lattice constants, Å": [4.641, 4.641, 4.641], "r²SCAN bulk modulus, GPa": 245, "supercell": "128 sites, at least 13.13 Å from their images", "formation energy, eV per atom": {"r²SCAN": -1.14, "PBEsol": -1.0, "RPBE": -0.97, "optB86b-vdW": -1.05}, "r²SCAN mean Bader charges, e": {"Hf": 2.07, "C": -2.07}, "r²SCAN chemical potentials, in eV from the pure elements'": {"Hf-rich (where C vacancies cost nothing)": {"Hf": -0.84, "C": -1.44}, "C-rich": {"Hf": -2.28, "C": 0.0}}}, "sites": {"on the Hf site": {"solution energy, eV": {"against pure Hf": {"r²SCAN": 0.35, "PBEsol": 0.26, "RPBE": 0.28, "optB86b-vdW": 0.33}, "Hf-rich (where C vacancies cost nothing)": {"r²SCAN": -0.48, "PBEsol": -0.53, "RPBE": -0.55, "optB86b-vdW": -0.35}, "C-rich": {"r²SCAN": -1.93, "PBEsol": -1.75, "RPBE": -1.67, "optB86b-vdW": -1.77}}, "agreement": "r²SCAN, PBEsol, RPBE and optB86b-vdW put its value against pure Hf from 0.26 to 0.35 eV, a spread of 26% of r²SCAN's value.", "in r²SCAN": {"guest's nearest atoms' distances, Å": {"C": [2.27, 2.27, 2.27, 2.27, 2.28, 2.28]}, "guest's Bader charge, e": 2.08, "guest's Bader volume, Å³": 11.3, "guest's moment, μB": 0.0, "relaxation volume, Å³": -3.4, "those distances in the perfect crystal, Å": {"C": [2.32, 2.32, 2.32, 2.32, 2.32, 2.32]}, "guest's distance from the site, Å": 0.0, "largest move of a host atom, Å": 0.05, "strain energy of the fixed cell, eV": 0.01, "atoms around the guest (x y z from it, Å)": "C -2.27 0.00 0.00; C 0.00 -2.27 0.00; C 0.00 0.00 2.27; C 0.00 0.00 -2.27; C 2.28 0.00 0.00; C 0.00 2.28 0.00; Hf -2.32 -2.32 0.00; Hf -2.32 0.00 2.32; Hf 0.00 -2.32 2.32; Hf 0.00 -2.32 -2.32; Hf -2.32 0.00 -2.32; Hf 2.32 -2.32 0.00; Hf 0.00 2.32 2.32; Hf -2.32 2.32 0.00; Hf 2.32 0.00 2.32; Hf 2.32 0.00 -2.32; Hf 2.32 2.32 0.00; Hf 0.00 2.32 -2.32"}}, "added, as an interstitial": {"solution energy, eV": {"r²SCAN": 9.61, "PBEsol": 9.97, "RPBE": 9.45, "optB86b-vdW": 9.81}, "agreement": "r²SCAN, PBEsol, RPBE and optB86b-vdW put it from 9.45 to 9.97 eV, a spread of 5% of r²SCAN's value.", "in r²SCAN": {"form": "The guest lies off the sites, 2.0 Å from the nearest.", "guest's nearest atoms' distances, Å": {"C": [2.01, 2.01, 2.01, 2.01], "Hf": [2.48, 2.48, 2.48, 2.48]}, "guest's Bader charge, e": 1.3, "guest's Bader volume, Å³": 10.7, "guest's moment, μB": 0.0, "relaxation volume, Å³": 29.2, "atoms around the guest (x y z from it, Å)": "C 1.16 -1.16 1.16; C 1.16 1.16 -1.16; C -1.16 1.16 1.16; C -1.16 -1.16 -1.16; Hf -1.44 1.42 -1.44; Hf -1.44 -1.44 1.42; Hf 1.42 -1.44 -1.44; Hf 1.43 1.43 1.43", "strain energy of the fixed cell, eV": 0.41}}}, "compared": {"Hf-rich (where C vacancies cost nothing)": {"lowest of these sites": {"r²SCAN": "Hf site", "PBEsol": "Hf site", "RPBE": "Hf site", "optB86b-vdW": "Hf site"}, "each route's highest saddle over the guest on its lowest site, eV": {"as an interstitial": {"r²SCAN": 11.93, "PBEsol": 12.05, "RPBE": 11.61, "optB86b-vdW": 11.75}, "by Hf vacancies": {"r²SCAN": 14.54, "PBEsol": 14.47, "RPBE": 13.26, "optB86b-vdW": 14.5}}, "lowest of these routes": {"r²SCAN": "as an interstitial", "PBEsol": "as an interstitial", "RPBE": "as an interstitial", "optB86b-vdW": "as an interstitial"}}, "C-rich": {"lowest of these sites": {"r²SCAN": "Hf site", "PBEsol": "Hf site", "RPBE": "Hf site", "optB86b-vdW": "Hf site"}, "each route's highest saddle over the guest on its lowest site, eV": {"as an interstitial": {"r²SCAN": 13.38, "PBEsol": 13.27, "RPBE": 12.73, "optB86b-vdW": 13.16}, "by Hf vacancies": {"r²SCAN": 13.1, "PBEsol": 13.25, "RPBE": 12.14, "optB86b-vdW": 13.08}}, "lowest of these routes": {"r²SCAN": "by Hf vacancies", "PBEsol": "by Hf vacancies", "RPBE": "by Hf vacancies", "optB86b-vdW": "by Hf vacancies"}}}, "notes_on_the_results": {"doubts": ["The route by Hf vacancies has doubts, which its own record lists."]}, "run_times": ["r²SCAN relaxation of the perfect supercell, in our DFT code (128 atoms): 133 s on 16 vCPUs (AMD EPYC).", "r²SCAN single points at the full cutoff, on the fine mesh with a search for lower electronic states, and on the coarse mesh, in our DFT code (128 atoms): 695 s on 32 vCPUs (AMD EPYC).", "single points in PBEsol, RPBE, optB86b-vdW, in our DFT code (128 atoms): 339 s on 8 vCPUs (AMD EPYC).", "relaxations of a reference crystal or molecule in each functional, in our DFT code, 8 runs (1 to 8 atoms): 4 to 20 s each on 8 vCPUs (AMD EPYC).", "a search for single sites' forms with the learned potential PET-OMat-S 1.0, which only proposes structures (128 atoms): 90 s on 4 vCPUs (AMD EPYC).", "r²SCAN relaxations of one site, in our DFT code (128 atoms): 475 s on 8 vCPUs (AMD EPYC 9755).", "r²SCAN single points at the full cutoff, on the fine mesh with a search for lower electronic states, and on the coarse mesh, in our DFT code, 3 runs (128 to 129 atoms): 41 to 44 s each on one H100.", "single points in PBEsol, RPBE, optB86b-vdW, in our DFT code, 2 runs (128 to 129 atoms): 11 to 16 s each on one H100.", "a search for forms and paths with the learned potential PET-OMat-S 1.0, which only proposes structures (129 atoms): 630 s on 8 vCPUs (AMD EPYC).", "a stretch of the search for the lowest path, which is many r²SCAN relaxations and elastic bands, in our DFT code (129 atoms): 270 s on one H100."]}